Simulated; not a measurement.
{"formula": "PbReO4Cl", "space_group": "C2/m", "property": "band gap", "method": {"name": "HSE06, without phonons or spin–orbit coupling, but for the values that name the coupling", "program": "dft"}, "notes": ["The change that spin–orbit coupling makes to the gap is from HSE06 made self-consistent with it.", "In our tests on five halides of Tl or Pb, HSE06's gap with the coupling was 0.4 to 1.0 eV narrower than the measured one.", "Coordinates of k are in the reciprocal axes of the conventional cell."], "values": {"band_gap_eV": 4.03, "gap_type": "indirect", "valence_top_at": "Γ", "conduction_bottom_at": "zone-boundary point k = (1, 0, 0)", "least_direct_gap_eV": 4.07, "least_direct_gap_at": "zone-boundary point k = (1, 0, 0)", "band_gap_with_spin_orbit_eV": 3.8, "least_direct_gap_with_spin_orbit_eV": 3.84}, "structure": {"cell": {"a": 10.901, "b": 7.76, "c": 7.258, "beta": 107.74}, "sites": [["Pb", "4i", 0.2003, 0, 0.1154], ["Re", "4i", 0.364, 0, 0.7355], ["O", "4i", 0.3054, 0, 0.487], ["O", "4i", 0.4707, 0, 0.1954], ["O", "8j", 0.1914, 0.3204, 0.1707], ["Cl", "4i", 0.0072, 0, 0.7535]], "relaxed_in": "r²SCAN+rVV10", "starting_structure": "a calculated one from the Alexandria database"}, "ground_state": {"method": "r²SCAN+rVV10", "program": "dft", "energy_above_hull_meV_per_atom": 54, "band_gap_eV": 3.31, "band_gap_with_spin_orbit_eV": 3.11, "magnetic_order": "none"}, "notes_on_the_results": {"notes": ["The remaining notes are on the crystal's structure and ground state.", "The crystal lies 54 meV per atom above another structure of this formula, a measured one (COD 2208194) in space group Pmn2_1."], "on_the_method": {"known_error": "In our tests on 35 oxides of early transition metals to which it gave over 4 eV, HSE06's gap was always wider than the measured one, mostly an edge of absorption, by 1.0 eV on average."}}, "run_times": {"this_property": ["HSE06 single point with band energies, 2 runs (14 atoms, 18 k-points): 14 s (bands at 6 k-points) and 14 s (bands at 1 k-point) on 16 vCPUs (Intel Xeon).", "HSE06+SOC single point with band energies (14 atoms, 18 k-points, bands at 1 k-point): 89 s on 16 vCPUs (Intel Xeon).", "Together these used 31 vCPU-minutes."]}}